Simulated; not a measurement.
{"formula": "RbMn2Ti2O7", "space_group": "Imm2", "property": "relaxed structure and formation energy", "method": {"name": "r²SCAN+U (U = 1.7 eV on Mn and 1.4 eV on Ti)", "program": "dft", "known_error": "On oxides and halides with a U in our tests, it missed measured formation enthalpies by 0.03 eV per atom and volumes by 1% on average. Its competing phases and elements may have used any of our builds. Put on one zero, their energies agreed within 0.13 meV per atom in nine of ten, but about one magnetic run in fifty ended in another state."}, "notes": ["A learned potential took the relaxation's first steps, and DFT finished it. No distortion of lower symmetry was looked for, except any that an order of spins or orbitals brings, so the crystal may be unstable against one.", "The hull is built from a list of measured and predicted phases of these elements, in the same method. Most of those were relaxed by a learned potential and then loosely by DFT, which in a few left the potential's cell as it was.", "The energies of the metals with a U, and of O₂, F₂ and Cl₂, each have a shift that is fitted to measured formation enthalpies.", "The states at the Fermi level are averaged over about 0.1 eV.", "A label such as O1 counts that element's sites, in the structure's order.", "The formation energy is relative to bcc Rb, Mn's fitted energy, Ti's fitted energy and O₂'s fitted energy.", "Our list of phases has no other structure of this formula, so none was compared.", "r²SCAN+U can choose the wrong magnetic order, or give one to a crystal that really has none."], "caution": "Some of these results are doubtful; see the notes after them.", "structure": {"cell": {"a": 3.895, "b": 16.184, "c": 4.995}, "sites": [["Rb", "2a", 0, 0, 0], ["Mn", "4d", 0, 0.2526, 0.4443], ["Ti", "4d", 0, 0.3867, 0.0107], ["O", "2b", 0, 0.5, 0.9425], ["O", "4d", 0, 0.1285, 0.4383], ["O", "4d", 0, 0.2669, 0.8892], ["O", "4d", 0, 0.3733, 0.3595]], "relaxed_in": "r²SCAN+U (U = 1.7 eV on Mn and 1.4 eV on Ti)", "before_relaxation": {"source": "a calculated one from the Alexandria database", "space_group": "Imm2", "cell": {"a": 3.928, "b": 16.158, "c": 5.268}, "sites": [["Rb", "2a", 0, 0, 0], ["Mn", "4d", 0, 0.2538, 0.4402], ["Ti", "4d", 0, 0.3868, 0.0035], ["O", "2b", 0, 0.5, 0.926], ["O", "4d", 0, 0.1279, 0.4349], ["O", "4d", 0, 0.2686, 0.8692], ["O", "4d", 0, 0.3744, 0.3371]]}}, "values": {"formation_energy_eV_per_atom": -2.63, "energy_above_hull_meV_per_atom": 69, "band_gap_eV": 0.0, "states_at_fermi_level_per_eV_per_atom": 0.09, "unenhanced_sommerfeld_coefficient_mJ_per_K2_per_mol_of_atoms": 0.21, "density_g_per_cm3": 4.25, "volume_Å3_per_atom": 13.12, "magnetic_order": "antiferromagnetic", "kind_of_order_is_decided_in_this_method": false, "net_moment_μB_per_formula_unit": 0.0, "dimensions_of_bonding": 3, "is_polar": true, "nearest_neighbours_Å": {"Ti–O": 1.76, "Mn–O": 1.99, "Rb–O": 2.91}, "neighbours": {"Rb": "12 O (8 at 2.91 to 3.02 and 4 at 3.40 to 3.49 Å) [distorted RbO₁₂ cuboctahedron]", "Mn": "6 O (5 at 1.99 to 2.23 and 1 at 2.78 Å) [MnO₆ octahedron, uneven bonds, angles 73 to 99°]", "Ti": "5 O at 1.76 to 2.03 Å [TiO₅ square pyramid]", "O1": "2 Ti at 1.87 Å (159° apart) and 4 Rb (2 at 2.95 and 2 at 3.40 Å)", "O2": "2 Ti at 2.00 Å, 1 Mn at 2.01 Å and 1 Rb at 3.02 Å", "O3": "4 Mn (2 at 1.99, 1 at 2.23 and 1 at 2.78 Å) and 1 Ti at 2.03 Å", "O4": "1 Ti at 1.76 Å, 1 Mn at 2.00 Å (Ti–O–Mn 109°) and 2 Rb at 2.91 Å"}, "shortest_distances_of_other_pairs_Å": {"Mn–Ti": 3.0, "Mn–Mn": 3.17, "Rb–Ti": 3.62, "Ti–Ti": 3.67, "Rb–Rb": 3.9}, "lowest_mixture_of_other_formulas": [{"formula": "Rb2Ti4O9", "space_group": "C2/m", "share_of_atoms": 0.312, "formation_energy_eV_per_atom": -3.087, "structure_is_from": "Alexandria"}, {"formula": "Mn3O4", "space_group": "I4_1/amd", "share_of_atoms": 0.292, "formation_energy_eV_per_atom": -2.061}, {"formula": "MnTiO3", "space_group": "R-3", "share_of_atoms": 0.208, "formation_energy_eV_per_atom": -2.84, "structure_is_from": "the Materials Project"}, {"formula": "Rb2Ti2O5", "space_group": "C2/m", "share_of_atoms": 0.188, "formation_energy_eV_per_atom": -2.888, "structure_is_by_analogy": true}], "energy_above_that_mixture_meV_per_atom": 69}, "notes_on_the_results": {"notes": ["Through its 6 O, Mn shares edges with 4 Mn and 3 Ti, and corners with 4 Mn (Mn–O–Mn 156 to 169°) and 1 Ti. Through its 5 O, Ti shares edges with 3 Mn, and corners with 1 Mn and 3 Ti (Ti–O–Ti 155 to 159°). That count leaves out Rb.", "In its magnetic order, a distortion shifts atoms by up to 0.02 Å, which is averaged out in the structure that is given.", "Occupations of the d shells' natural orbitals, out of 1 for each spin, with U = 1.7 eV on Mn and 1.4 eV on Ti: Mn, majority 1.00, 0.99 × 2, 0.98, 0.75 and minority 0.17, 0.09, 0.06, 0.05 × 2; Ti, majority 0.29, 0.27, 0.22, 0.21, 0.15 and minority 0.28, 0.27, 0.20 × 2, 0.15.", "The electrons with a U may settle in several states, and this is the lowest that a search found in this cell.", "Its Fermi level lies about 0.9 eV above a gap of about 0.9 eV, with 2 electrons between them for every 24 atoms, and about 0.5 eV below a gap of about 0.6 eV, with 2 holes between them for every 24 atoms.", "The crystal comes out as a metal with its U, which suits insulators: a U favours moments, and an order of charges or orbitals that would open a gap can be missed."]}, "run_times": {"relaxation_and_ground_state": ["The learned potential PET-OMat, first guess at the structure, which DFT may not use (12 atoms): 8 s on 4 vCPUs (AMD EPYC).", "r²SCAN+U single point, 6 runs (spin-polarised): from 20 s (12 atoms, 64 k-points) to 49 s (24 atoms, 24 k-points, light settings) on 4 vCPUs (Intel Xeon), summing to 3.2 min.", "r²SCAN+U single point, 12 runs (spin-polarised): from 16 s (24 atoms, 60 k-points, light settings) to 79 s (24 atoms, 400 k-points) on 16 vCPUs (Intel Xeon), summing to 6.0 min.", "r²SCAN+U search for the lowest filling of the orbitals, 2 runs (spin-polarised, light settings): 21 s (24 atoms, 10 k-points) and 51 s (12 atoms, 15 k-points) on 4 vCPUs (Intel Xeon).", "r²SCAN+U relaxation, 3 runs (spin-polarised): from 35 s (12 atoms, 240 k-points, 8 steps) to 1.8 min (12 atoms, 800 k-points, 5 steps) on 16 vCPUs (Intel Xeon), summing to 3.3 min.", "r²SCAN+U single point with band energies (24 atoms, 400 k-points, bands at 225 k-points, spin-polarised): 2.4 min on 16 vCPUs (Intel Xeon).", "Together these used 3.4 vCPU-hours."]}}